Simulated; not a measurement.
{"film": "amorphous Ge₂As₃Se₅", "guest": "Ag", "method": "Plane-wave PAW DFT in our DFT code, at Γ, in fixed periodic cells with one added atom of the guest. Many starts were proposed by a learned potential, and r²SCAN found every structure here, with a cutoff of 330 eV, coarse grids and a held total spin. Energies are single points at those structures, with a free spin and the program's search for lower electronic states, in r²SCAN, r²SCAN+rVV10 and PBEsol at 570 eV, and in HSE06 and DD-PBE0 at 510 eV. (The cutoffs are smooth, and the program's warnings quote their upper ends, 10% higher.) Another method may prefer another site, spin or path than r²SCAN's. DD-PBE0 is PBE0 with 1/ε∞ of exact exchange, here 0.14. A full shell with a wide gap was tested for a magnetic state only in r²SCAN. There is no spin–orbit coupling, and no thermal or zero-point term. A cell's highest filled and lowest empty Kohn–Sham levels are given where they lie at the guest, shifted for its images, which can put them outside the gap.", "cells": "The film is modelled by 6 periodic cells, with no surface, which were chosen from 10 for a low energy and a wide gap. First a learned NEP potential quenched them from the melt at a median rate of about 0.5 K/ps under 0.3 GPa, and the learned PET-MAD-S 1.6 annealed those. r²SCAN, in an earlier build of our DFT code, then aged each by keeping whichever of over 100 local disturbances lowered it, and r²SCAN+rVV10 relaxed it to zero stress. This record uses 2 of them.", "check_against_measurements": "We found no measured energy of solution or charge level to check these against. In As₂Se₃, cells with Cu, Ag or Au are stablest at −1 at mid-gap, while tracers of all three drift as about +1 in the real glass. In HSE06, +1 lies under 0.1 eV higher (4% of the gap or less). The guest's Bader charge is nearly the same at both, so the glass holds the two further electrons. Ten ions' bonds in silica, two silicate glasses and As₂Se₃ were a mean of 3.7% from those in X-ray absorption, and mostly too long, which missed our mark of 3%. The measured ions have compensating charges nearby, which these lack, and six are in a glass of another composition.", "known_errors": "Cells scatter by a median 0.14 eV, and in 10 trials another seed's first search moved the stablest energy by a mean of 0.15 eV (each about 6% of a typical one), and at worst by 0.65 eV. In cells four times as large, 9 energies at charge +1 moved by a mean of 0.02 eV (about 1%), 16 at +2 by 0.10 eV (2%), and 10 at higher charges by 0.25 eV (5%), and at worst by 0.53 eV. About a tenth of charged sites have a potential that is centred away from the guest, and can be further off. VASP's r²SCAN, at the same structures, differed from 21 energies of solution by a mean of 0.04 eV (1.5%). A search twice as hard found a site over 0.1 eV lower for 16 of 81 charges, and ended that much higher for 3. Real films have rarer and deeper sites, and other defects, than a few small cells do, and their density may differ.", "film_alone": {"atoms_in_a_cell": {"As": 30, "Ge": 20, "Se": 50}, "density_g_per_cm3": 4.48, "r²SCAN_permittivity_at_Γ_as_a_median_of_three_cells": {"static": 9.21, "optical": 6.99}, "gap_at_Γ_eV": {"r²SCAN": 1.32, "r²SCAN+rVV10": 1.31, "PBEsol": 1.06, "HSE06": 1.78, "DD-PBE0": 1.85}, "flaws_summed_over_these_cells": {"As with 4 bonds": 1, "Ge with 3 bonds": 2, "Ge with 2 bonds": 2, "Se with 3 bonds": 3, "Se with 1 bonds": 2}}, "definitions": "An energy of solution is that of moving one atom from its own crystal (fcc Ag, relaxed in each semilocal method on a dense mesh), or from the vacuum, to the lowest site found in a cell. Any electrons go to or from the middle of that method's gap. A real contact sets another Fermi level, and each eV higher adds the charge × 1 eV, so a negative energy needn't mean that the metal dissolves. A charge is the whole cell's, and needn't be the guest's oxidation state. Its images are corrected by Kumagai and Oba's scheme. Charges from −1 to +2 were tried. A learned potential relaxed over 100 starts in a cell, in its voids and its bonds, and at each charge r²SCAN relaxed the lowest few and some others. The guest replaces no atom, so a slow reaction with the film could end lower. A charge has values only if r²SCAN leaves no loose electron, hole or spin in the film in at least half of the cells, though the film's own bonds may take up or give a pair of electrons. A level under 0 or over the gap lies in a band. Two of the film's atoms count as bonded up to 0.33 Å over their covalent radii's sum, unless both are Si, Ge, B or P and they share two or more N, O or C neighbours. A bond is listed as broken or made only if their distance also changes by over 0.5 Å, and a metal's contacts with metals, Si or Ge aren't listed.", "stablest_charge_at_mid-gap": {"r²SCAN": "−1", "r²SCAN+rVV10": "−1", "PBEsol": "−1", "HSE06": "+1", "DD-PBE0": "+1"}, "its_mean_energy_of_solution_eV": {"from_its_crystal": {"r²SCAN": 0.33, "r²SCAN+rVV10": 0.28, "PBEsol": 0.21}, "from_the_free_atom": {"r²SCAN": -2.54, "r²SCAN+rVV10": -2.89, "PBEsol": -2.87, "HSE06": -2.17, "DD-PBE0": -2.16}}, "references'_moments_μB": {"the_free_atom": 1.0}, "mean_charge_levels_over_the_valence_edge_eV": {"r²SCAN": {"+1/−1": 0.65}, "r²SCAN+rVV10": {"+1/−1": 0.63}, "PBEsol": {"+1/−1": 0.5}, "HSE06": {"+1/−1": 0.94}, "DD-PBE0": {"+1/−1": 0.93}}, "methods_agree_on": {"the_stablest_charge": false, "the_sign_from_its_crystal": true, "the_sign_from_the_free_atom": true}, "by_charge": {"−1": {"mean_from_its_crystal_eV": {"r²SCAN": 0.33, "r²SCAN+rVV10": 0.28, "PBEsol": 0.21}, "mean_from_the_free_atom_eV": {"r²SCAN": -2.54, "r²SCAN+rVV10": -2.89, "PBEsol": -2.87, "HSE06": -2.07, "DD-PBE0": -2.15}, "r²SCAN_lowest_sites": {"cell 1": {"from_its_crystal_eV": 0.5, "charge_correction_in_that_eV": 0.02, "film's_bonds_changed": {"broken": {"As–Ge": 1, "As–Se": 2, "As–As": 1, "Ge–Se": 1}, "made": {"As–As": 1, "As–Se": 2}}, "neighbours_Å": "Se 2.64, Ge 2.67, Se 2.69, Se 2.81", "guest's_Bader_charge_e": 0.32, "cell's_moment_μB": 0, "atoms_within_3.6_Å_of_the_guest_xyz": "Se 1.13 2.26 0.76; Ge -1.47 0.07 2.22; Se -1.14 0.70 -2.33; Se 2.08 -1.56 1.09; Se -2.39 -2.24 -0.80"}, "cell 2": {"from_its_crystal_eV": 0.17, "charge_correction_in_that_eV": 0.12, "film's_bonds_changed": {"broken": {"As–As": 1, "As–Se": 1, "Ge–Se": 2}, "made": {"As–Se": 2}}, "neighbours_Å": "As 2.63, Se 2.66, Se 2.73, Se 2.75", "guest's_Bader_charge_e": 0.32, "cell's_moment_μB": 0, "atoms_within_3.6_Å_of_the_guest_xyz": "As -1.25 -2.20 -0.72; Se 1.62 -1.11 1.80; Se -1.92 1.94 -0.06; Se 1.95 0.88 -1.72; As -2.20 -0.92 2.45; Se 1.36 2.80 1.64"}}}, "+1": {"mean_from_its_crystal_eV": {"r²SCAN": 0.36, "r²SCAN+rVV10": 0.31, "PBEsol": 0.27}, "mean_from_the_free_atom_eV": {"r²SCAN": -2.51, "r²SCAN+rVV10": -2.86, "PBEsol": -2.81, "HSE06": -2.17, "DD-PBE0": -2.16}, "r²SCAN_lowest_sites": {"cell 1": {"charge_correction_in_that_eV": 0.13, "film's_bonds_changed": {"broken": {"As–Se": 1, "As–As": 1}, "made": {"As–Se": 2}}, "neighbours_Å": "Se 2.67, Se 2.69, Ge 2.72, Se 2.78", "guest's_Bader_charge_e": 0.34, "cell's_moment_μB": 0, "atoms_within_3.6_Å_of_the_guest_xyz": "Se 1.13 2.31 0.73; Se -1.13 0.78 -2.31; Ge -1.52 0.23 2.24; Se 2.05 -1.52 1.10; Se -2.42 -2.10 -0.76"}, "cell 2": {"from_its_crystal_eV": 0.42, "charge_correction_in_that_eV": 0.13, "film's_bonds_changed": "none", "neighbours_Å": "As 2.57, Se 2.64, Se 2.80, Se 2.86", "guest's_Bader_charge_e": 0.33, "cell's_moment_μB": 0, "atoms_within_3.6_Å_of_the_guest_xyz": "As -1.03 -2.35 0.19; Se 2.60 0.46 -0.11; Se -1.89 1.93 0.73; Se -0.72 0.72 -2.67; Ge -2.03 2.44 -1.62"}}}}, "charges_with_no_value": {"0": "In r²SCAN much of the spin lies in the film, away from the guest, in most or all of the cells.", "+2": "In r²SCAN a hole lies in the film, or in a new bond between its anions, in most or all of the cells."}, "doubts": ["Some of these results are doubtful; see the notes after them."], "notes_on_the_results": {"doubts": ["No lower charge than the stablest was tried.", "At charge −1 in cell 1, the guest binds to or undoes a flaw of the cell's own (As with 4 bonds, Ge with 2 bonds, Ge with 3 bonds, Se with 1 bonds), which may hold some of the charge, and may be rarer in a real film.", "At charge −1 in cell 1, the film ends 0.30 eV lower in r²SCAN once the guest is taken out again, and that gain isn't counted.", "At charge −1 in cell 2, the guest binds to or undoes a flaw of the cell's own (Se with 1 bonds, Se with 3 bonds), which may hold some of the charge, and may be rarer in a real film.", "At charge −1 in cell 2, the film ends 0.06 eV lower in r²SCAN once the guest is taken out again, and that gain isn't counted.", "At charge +1 in cell 1, the guest binds to or undoes a flaw of the cell's own (As with 4 bonds, Ge with 3 bonds, Se with 1 bonds), which may hold some of the charge, and may be rarer in a real film.", "At charge +1 in cell 1, the film ends 0.30 eV lower in r²SCAN once the guest is taken out again, and that gain isn't counted."]}, "run_times": ["the guest's starting places, by geometry alone, 2 runs: 8 to 10 s each on 4 vCPUs (AMD EPYC 9755).", "relaxations with a learned potential, and not DFT, 16 runs (101 atoms): 5 to 19 s each on one shared H100.", "relaxations at each charge, in r²SCAN at the searches' cutoff, in our DFT code, 2 runs (101 atoms): 104 to 130 s each on one H100.", "single points in r²SCAN, then r²SCAN+rVV10, then PBEsol, with the search for lower states, in our DFT code, 6 runs (100 to 101 atoms): 223 to 940 s each on 8 vCPUs (AMD EPYC, AMD EPYC 9755, Intel Xeon).", "single points in HSE06, then DD-PBE0, with the search for lower states, in our DFT code, 2 runs (100 atoms): 1,172 to 3,849 s each on 16 vCPUs (AMD EPYC, Intel Xeon).", "single points in HSE06, then DD-PBE0, with the search for lower states, in our DFT code, 4 runs (101 atoms): 50 to 65 s each on one H100.", "relaxations of the film with the guest taken out, in r²SCAN at the searches' cutoff, in our DFT code, 2 runs (100 atoms): 540 to 978 s each on 4 vCPUs (AMD EPYC 9755).", "single points in r²SCAN, with the search for lower states, in our DFT code, 2 runs (100 atoms): 178 to 289 s each on 8 vCPUs (AMD EPYC 9755).", "the free atom in r²SCAN, in our DFT code (1 atoms): 19 s on 8 vCPUs (AMD EPYC).", "the free atom in r²SCAN+rVV10, in our DFT code (1 atoms): 20 s on 8 vCPUs (AMD EPYC).", "the free atom in PBEsol, in our DFT code (1 atoms): 10 s on 8 vCPUs (AMD EPYC).", "the free atom in HSE06, in our DFT code (1 atoms): 25 s on 8 vCPUs (AMD EPYC).", "the free atom in DD-PBE0, in our DFT code (1 atoms): 33 s on 8 vCPUs (AMD EPYC 9755).", "the guest's own crystal, relaxed in r²SCAN, in our DFT code (1 atoms): 9 s on 8 vCPUs (AMD EPYC).", "the guest's own crystal, relaxed in r²SCAN+rVV10, in our DFT code (1 atoms): 10 s on 8 vCPUs (AMD EPYC).", "the guest's own crystal, relaxed in PBEsol, in our DFT code (1 atoms): 7 s on 8 vCPUs (AMD EPYC)."]}